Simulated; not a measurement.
{"formula": "LaNiGa3", "space_group": "I4mm", "property": "relaxed structure and formation energy", "method": {"name": "r²SCAN", "program": "dft", "known_error": "On alloys and other crystals with few anions or none in our tests, it missed measured formation enthalpies by 0.05 eV per atom and volumes by 1.5% on average. Its competing phases and elements may have used any of our builds. Put on one zero, their energies agreed within 0.13 meV per atom in nine of ten, but about one magnetic run in fifty ended in another state."}, "notes": ["A learned potential took the relaxation's first steps, and DFT finished it. No distortion of lower symmetry was looked for, except any that an order of spins or orbitals brings, so the crystal may be unstable against one.", "The hull is built from a list of measured and predicted phases of these elements, in the same method. Most of those were relaxed by a learned potential and then loosely by DFT, which in a few left the potential's cell as it was.", "In our tests the cohesive energies of 22 transition metals missed by 0.4 eV per atom on average, and a compound carries its elements' errors in proportion.", "The states at the Fermi level are averaged over about 0.1 eV.", "A label such as Ga1 counts that element's sites, in the structure's order.", "The formation energy is relative to double hcp La, ferromagnetic fcc Ni and α-Ga."], "values": {"formation_energy_eV_per_atom": -0.665, "energy_above_hull_meV_per_atom": 0, "cohesive_energy_eV_per_atom": 4.09, "band_gap_eV": 0.0, "states_at_fermi_level_per_eV_per_atom": 0.46, "unenhanced_sommerfeld_coefficient_mJ_per_K2_per_mol_of_atoms": 1.09, "density_g_per_cm3": 7.21, "volume_Å3_per_atom": 18.73, "magnetic_order": "none", "dimensions_of_bonding": 3, "is_polar": true, "nearest_neighbours_Å": {"Ni–Ga": 2.36, "La–Ga": 3.16}, "neighbours": {"La": "12 Ga (4 at 3.16, 4 at 3.31 and 4 at 3.36 Å) and 4 Ni at 3.35 Å", "Ni": "5 Ga (1 at 2.36 and 4 at 2.40 Å) and 4 La at 3.35 Å", "Ga1": "1 Ni at 2.36 Å, 4 Ga at 2.71 Å and 4 La at 3.16 Å", "Ga2": "2 Ni at 2.40 Å (126° apart), 6 Ga (2 at 2.71 and 4 at 3.03 Å) and 4 La (2 at 3.31 and 2 at 3.36 Å) [distorted cuboctahedron]"}, "lowest_mixture_of_other_formulas": [{"formula": "LaGa2", "space_group": "P6/mmm", "share_of_atoms": 0.45, "formation_energy_eV_per_atom": -0.819, "structure_is_from": "the Materials Project"}, {"formula": "LaNi2Ga3", "space_group": "Cmcm", "share_of_atoms": 0.3, "formation_energy_eV_per_atom": -0.612, "structure_is_by_analogy": true}, {"formula": "Ni2Ga3", "space_group": "P-3m1", "share_of_atoms": 0.25, "formation_energy_eV_per_atom": -0.426, "structure_is_from": "the Materials Project"}], "energy_above_that_mixture_meV_per_atom": -6}, "structure": {"cell": {"a": 4.279, "c": 10.233}, "sites": [["La", "2a", 0, 0, 0], ["Ni", "2a", 0, 0, 0.3596], ["Ga", "2a", 0, 0, 0.5906], ["Ga", "4b", 0, 0.5, 0.2532]], "relaxed_in": "r²SCAN", "before_relaxation": {"source": "a calculated one from the Open Quantum Materials Database", "space_group": "I4mm", "cell": {"a": 4.298, "c": 10.296}, "sites": [["La", "2a", 0, 0, 0], ["Ni", "2a", 0, 0, 0.3609], ["Ga", "2a", 0, 0, 0.5909], ["Ga", "4b", 0, 0.5, 0.254]]}}, "notes_on_the_results": {"notes": ["Another structure of this formula, one from the Materials Project in space group I-4m2, lies 72 meV per atom above the crystal.", "The relaxed crystal is itself among the listed phases, one from OQMD.", "No lower state came from starting with parallel or opposed spins."]}, "run_times": {"relaxation_and_ground_state": ["The learned potential PET-OMat, first guess at the structure, which DFT may not use (5 atoms): 12 s on 4 vCPUs (AMD EPYC).", "r²SCAN single point, 11 runs: from 7 s (5 atoms, 400 k-points, light settings) to 30 s (10 atoms, 216 k-points, spin-polarised, light settings) on 4 vCPUs (AMD EPYC), summing to 2.2 min.", "r²SCAN single point (10 atoms, 256 k-points, spin-polarised, light settings): 12 s on 16 vCPUs (AMD EPYC).", "r²SCAN relaxation, 2 runs (5 atoms): 15 s (400 k-points, 4 steps) and 15 s (972 k-points, 3 steps) on 4 vCPUs (AMD EPYC).", "r²SCAN single point with band energies (5 atoms, 512 k-points, bands at 199 k-points): 20 s on 4 vCPUs (AMD EPYC).", "Together these used 16 vCPU-minutes."]}}